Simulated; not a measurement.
{"formula": "Sr3Ge2B6O16", "space_group": "P-1", "property": "Seebeck coefficient against doping and temperature", "of": {"carriers": "holes"}, "method": {"name": "Boltzmann equation at a constant relaxation time, on HSE06's bands with spin–orbit coupling, as our own script fitted them to its levels and r²SCAN's", "program": "The DFT code and BoltzTraP2 26.3.1", "known_error": "In our only tests with gaps over 1 eV in r²SCAN, on three oxides and TiCoSb, whose gaps reach 2.2 eV, it fell short of all 14 measured coefficients, typically by a third. Our checks add no k-points between the lines that a note describes, so a value can occasionally be off by several times what they show, above all where many bands cross near an edge, as in a supercell."}, "notes": ["Each mass is that of one parabolic band with as many holes and the same conductivity or Seebeck coefficient.", "The values without an axis are for grains of all orientations side by side. In so low a symmetry the axes are the conductivity's principal ones, which are found anew at each doping and temperature.", "While one sign of carrier conducts, the coefficient depends on how the relaxation time changes with energy, and not on its length. The second set of values has scattering in proportion to the density of states, which in doped crystals missed measurements by more, nearly always falling short, and sometimes had the wrong sign.", "Doping only moves the Fermi level in the static crystal's bands, which is crude at 10²¹ per cm³. Phonon drag and polarons are left out, and whether the crystal can be so doped or so heated isn't calculated.", "The remaining notes are on the crystal's structure and ground state.", "The gap in r²SCAN is typically 20 to 30% too narrow, by our tests."], "caution": "Some of these results are doubtful; see the notes after them.", "structure": {"cell": {"a": 5.005, "b": 7.343, "c": 8.483, "alpha": 76.49, "beta": 77.2, "gamma": 89.74}, "sites": [["Sr", "1a", 0, 0, 0], ["Sr", "2i", 0.0967, 0.593, 0.7575], ["Ge", "2i", 0.2991, 0.1856, 0.553], ["B", "2i", 0.2707, 0.7422, 0.3042], ["B", "2i", 0.46, 0.3117, 0.9606], ["B", "2i", 0.4611, 0.0903, 0.2409], ["O", "2i", 0.0293, 0.3074, 0.6406], ["O", "2i", 0.1869, 0.3216, 0.9883], ["O", "2i", 0.266, 0.1827, 0.3535], ["O", "2i", 0.2935, 0.9639, 0.6885], ["O", "2i", 0.3312, 0.9347, 0.2043], ["O", "2i", 0.3748, 0.6112, 0.1974], ["O", "2i", 0.3871, 0.704, 0.454], ["O", "2i", 0.409, 0.7719, 0.9147]], "relaxed_in": "r²SCAN", "starting_structure": "a measured one from the Crystallography Open Database"}, "values": {"net_doping_per_cm3": [1e+18, 1e+19, 1e+20, 1e+21], "seebeck_coefficient_microvolt_per_K": {"300 K": [744, 546, 348, 152], "600 K": [801, 602, 404, 206], "900 K": [831, 632, 434, 235]}, "seebeck_coefficient_with_scattering_by_density_of_states_microvolt_per_K": {"300 K": [716, 517, 320, 131], "600 K": [786, 587, 389, 193], "900 K": [823, 625, 426, 229]}, "seebeck_coefficient_by_axis_microvolt_per_K": {"best conducting": {"300 K": [737, 538, 340, 143], "600 K": [788, 590, 391, 192], "900 K": [814, 615, 417, 216]}, "second": {"300 K": [775, 576, 378, 180], "600 K": [815, 616, 418, 217], "900 K": [836, 637, 439, 238]}, "third": {"300 K": [726, 528, 330, 149], "600 K": [842, 643, 446, 257], "900 K": [894, 696, 498, 302]}}, "conductivity_over_relaxation_time_1e18_per_ohm_m_s": {"300 K": [0.0033, 0.033, 0.33, 2.8], "600 K": [0.0021, 0.021, 0.2, 1.9], "900 K": [0.0015, 0.015, 0.15, 1.4]}, "conductivity_over_relaxation_time_by_axis_1e18_per_ohm_m_s": {"best conducting": {"300 K": [0.0068, 0.068, 0.67, 5.7], "600 K": [0.0039, 0.039, 0.39, 3.5], "900 K": [0.0026, 0.026, 0.26, 2.4]}, "second": {"300 K": [0.0022, 0.022, 0.22, 2.2], "600 K": [0.0017, 0.017, 0.17, 1.6], "900 K": [0.0013, 0.013, 0.13, 1.2]}, "third": {"300 K": [0.00095, 0.0095, 0.092, 0.71], "600 K": [0.00063, 0.0063, 0.063, 0.59], "900 K": [0.00059, 0.0059, 0.059, 0.58]}}, "fermi_level_below_the_valence_band_top_eV": {"300 K": [-0.17, -0.11, -0.05, 0.01], "600 K": [-0.4, -0.28, -0.16, -0.03], "900 K": [-0.64, -0.46, -0.28, -0.1]}, "conductivity_mass_in_electron_masses": {"300 K": [8.4, 8.4, 8.6, 9.9], "600 K": [14, 14, 14, 15], "900 K": [19, 19, 19, 20]}, "seebeck_mass_in_electron_masses": {"300 K": [7.0, 7.0, 6.9, 6.2], "600 K": [5.4, 5.4, 5.4, 5.0], "900 K": [4.5, 4.5, 4.5, 4.3]}, "highest_power_factor_over_relaxation_time_1e10_W_per_m_K2_s": {"300 K": 6.9, "600 K": 7.9, "900 K": 7.7}, "doping_at_that_power_factor_per_cm3": {"300 K": 7e+20, "600 K": 1e+21, "900 K": 1e+21}, "seebeck_coefficient_at_that_power_factor_microvolt_per_K": {"300 K": 188, "600 K": 206, "900 K": 235}, "gap_of_these_bands_eV": 6.61}, "ground_state": {"method": "r²SCAN", "program": "dft", "energy_above_hull_meV_per_atom": 0, "magnetic_order": "none"}, "notes_on_the_results": {"notes": ["The holes are so heavy that they may hop rather than move in bands, which the calculation assumes.", "The bands are r²SCAN's, corrected by a fit to HSE06's own levels at 40 k-points. Near the edges the fit misses a point that is left out of it by about 2 meV, on average.", "The bands have a gap of 6.61 eV, against a gap of 5.38 eV in r²SCAN with spin–orbit coupling.", "Within 0.3 eV of their top, the valence bands have maxima at the zone-boundary point k = (0.5, 0, 0) (one valley), at the zone-boundary point k = (0.5, −0.5, 0) (one valley, 0.09 eV lower), at the zone-boundary point k = (0.5, 0, 0) (one valley, 0.23 eV lower) and at the zone-boundary point k = (0.5, 0, 0.5) (one valley, 0.29 eV lower). Here k is in the reciprocal axes of the conventional cell. Valleys with a barrier of under 15 meV between them count as one. Where two bands cross, the interpolation can make the crossing look like a valley.", "The sums count the calculated bands' states within 1.2 eV of the band edges, with BoltzTraP2's limit on the Fermi function's argument (fd._FD_XMAX) set to 60. For the second set, our script finds the mean squared velocity at each energy in bins of 0.005 meV, on up to eight randomly shifted k-meshes.", "BoltzTraP2 interpolated the bands from 1,074 k-points that symmetry leaves distinct, and misses further points near the edges by about 1 meV. The crystal's lattice planes lie up to 8.0 Å apart, so each k-point near a band edge was put on a line of 16 across the zone, at right angles to those planes. As a check, the sums were repeated with lines of half as many, and with a Fourier series that is smoother from one line to the next, each time with other random shifts. That changes the given tables of Seebeck coefficients and conductivities by 1% or less, with a coefficient's size taken as at least 86 μV/K and at most 500.", "The highest power factor is sought among the dopings of 10¹⁷ to 10²¹ per cm³ that give the coefficient the carriers' own sign, and leave the Fermi level within 0.5 eV of the gap. At 600 and 900 K it is still rising at one of those limits."]}, "run_times": {"this_property": ["r²SCAN+SOC single point with band energies, 16 runs (27 atoms, 36 k-points): from 23 s (bands at 10 k-points) to 2.0 min (bands at 86 k-points) on 16 vCPUs, summing to 19 min.", "Gaussian-process model of a hybrid's correction to the bands, 3 runs: 2 to 3 s each on 4 vCPUs (AMD EPYC), summing to 8 s.", "HSE06+SOC single point with band energies, 4 runs (27 atoms, 18 k-points, light settings): from 1.7 min (bands at 6 k-points) to 2.9 min (bands at 9 k-points) on 32 vCPUs (AMD EPYC), summing to 9.1 min.", "BoltzTraP2, band interpolation and Boltzmann transport, 3 runs (27 atoms, 14 bands): from 34 s to 47 s (both of those: 1,074 irreducible k-points) on 4 vCPUs (AMD EPYC), summing to 2.0 min.", "BoltzTraP2, band interpolation and search for valleys (27 atoms, 14 bands, 140 irreducible k-points): 5 s on 4 vCPUs (AMD EPYC).", "Together these used 10 vCPU-hours."]}}